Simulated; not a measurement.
{"formula": "Ca4Pt3Cu", "space_group": "Pmm2", "property": "electric field gradients and quadrupole couplings", "method": {"name": "r²SCAN", "program": "dft", "known_error": "These runs use's own PAW data, which differ from the ground state's."}, "notes": ["The gradients are for atoms at rest. Vzz is the tensor's principal value of largest size. A coupling is the size of eQVzz/h, for the isotope's tabulated quadrupole moment Q (Stone, IAEA, INDC(NDS)-0833, 2021). A site's number counts its element's sites in the structure's order.", "Spin–orbit coupling is left out, which can move the gradients at and beside Pt. In our tests it moved some heavy elements' by next to nothing, and Bi's in Bi₂Se₃ by over half."], "caution": "Some of these results are doubtful; see the notes after them.", "structure": {"cell": {"a": 3.988, "b": 4.303, "c": 10.702}, "sites": [["Ca", "1a", 0, 0, 0], ["Ca", "1b", 0, 0.5, 0.2907], ["Ca", "1c", 0.5, 0, 0.502], ["Ca", "1d", 0.5, 0.5, 0.7776], ["Pt", "1a", 0, 0, 0.7247], ["Pt", "1b", 0, 0.5, 0.5636], ["Pt", "1c", 0.5, 0, 0.2059], ["Cu", "1d", 0.5, 0.5, 0.0821]], "relaxed_in": "r²SCAN", "starting_structure": "a calculated one from the Alexandria database"}, "values": {"sites": {"Ca1": {"Vzz_1e21_V_per_m2": -2.37, "asymmetry": 0.75, "isotope": "43Ca", "quadrupole_coupling_size_MHz": 2.33, "highest_NQR_line_MHz": 0.47}, "Ca2": {"Vzz_1e21_V_per_m2": 0.73, "asymmetry": 0.59, "isotope": "43Ca", "quadrupole_coupling_size_MHz": 0.721, "highest_NQR_line_MHz": 0.149}, "Ca3": {"Vzz_1e21_V_per_m2": -1.24, "asymmetry": 0.59, "isotope": "43Ca", "quadrupole_coupling_size_MHz": 1.22, "highest_NQR_line_MHz": 0.253}, "Ca4": {"Vzz_1e21_V_per_m2": 1.85, "asymmetry": 0.86, "isotope": "43Ca", "quadrupole_coupling_size_MHz": 1.82, "highest_NQR_line_MHz": 0.359}, "Pt1": {"Vzz_1e21_V_per_m2": 16.7, "asymmetry": 0.13, "Vzz_axis": "along a"}, "Pt2": {"Vzz_1e21_V_per_m2": 17.4, "asymmetry": 0.43, "Vzz_axis": "along a"}, "Pt3": {"Vzz_1e21_V_per_m2": 12.2, "asymmetry": 0.7, "Vzz_axis": "along a"}, "Cu": {"Vzz_1e21_V_per_m2": 4.15, "asymmetry": 0.88, "isotope": "63Cu", "quadrupole_coupling_size_MHz": 22.1, "highest_NQR_line_MHz": 12.4}}}, "ground_state": {"method": "r²SCAN", "program": "dft", "energy_above_hull_meV_per_atom": 39, "magnetic_order": "none"}, "notes_on_the_results": {"notes": ["By Löwdin's projections in the DFT code, Pt1's d orbitals hold 9.24 electrons, and dxy + dx²−y² − (dxz + dyz)/2 − dz² is −0.05, with z along the axis of Vzz; Pt2's d orbitals hold 9.24 electrons, and dxy + dx²−y² − (dxz + dyz)/2 − dz² is −0.04, with z along the axis of Vzz; Pt3's d orbitals hold 9.28 electrons, and dxy + dx²−y² − (dxz + dyz)/2 − dz² is −0.04, with z along the axis of Vzz. These counts move charge from anions to cations, so they compare only between sites with like neighbours, and to about 0.03 electron. A positive imbalance makes Vzz more positive, but uneven p orbitals, which aren't counted, often outweigh it.", "The gradient at Pt1, Pt2 and Pt3 is what is left of large parts that cancel.", "At Ca1, Ca2, Ca3, Ca4 and Cu, a coarser mesh of k-points may change the gradient by up to a quarter, or by 0.04 × 10²¹ V/m² where it is small.", "We haven't compared a gradient at Pt1, Pt2 and Pt3 with measurement, so the known error doesn't cover it.", "Where the asymmetry is near 1, Vzz's sign and axis say little."]}, "run_times": {"this_property": ["r²SCAN single point with electric field gradients (8 atoms, 2,100 k-points): 3.1 min on 4 vCPUs (Intel Xeon).", "r²SCAN single point with electric field gradients on a coarser k-mesh as a check (8 atoms, 1,040 k-points): 2.7 min on 4 vCPUs (Intel Xeon).", "r²SCAN single point (8 atoms, 486 k-points): 51 s on 4 vCPUs (AMD EPYC).", "Together these used 27 vCPU-minutes."]}}